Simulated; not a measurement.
{"formula": "BaRhSb", "space_group": "P2_13", "property": "electric field gradients and quadrupole couplings", "method": {"name": "r²SCAN+rVV10", "program": "dft", "known_error": "In our tests on 74 crystals, 83 quadrupole couplings of various elements lay typically 10% from the measured ones, and within 25% four times in five, though small ones can be far off."}, "notes": ["The gradients are for atoms at rest. Vzz is the tensor's principal value of largest size. A coupling is the size of eQVzz/h, for the isotope's tabulated quadrupole moment Q (Stone, IAEA, INDC(NDS)-0833, 2021).", "Spin–orbit coupling is left out, which can move the gradients at and beside Sb. In our tests it moved some heavy elements' by next to nothing, and Bi's in Bi₂Se₃ by over half."], "caution": "Some of these results are doubtful; see the notes after them.", "values": {"sites": {"Ba": {"Vzz_1e21_V_per_m2": -1.63, "asymmetry": 0.0, "isotope": "137Ba", "quadrupole_coupling_size_MHz": 9.28, "highest_NQR_line_MHz": 4.64}, "Rh": {"Vzz_1e21_V_per_m2": 4.32, "asymmetry": 0.0}, "Sb": {"Vzz_1e21_V_per_m2": 14.1, "asymmetry": 0.0, "Vzz_axis": "along ⟨111⟩", "isotope": "121Sb", "quadrupole_coupling_size_MHz": 185, "highest_NQR_line_MHz": 55.6}}}, "structure": {"cell": {"a": 7.01}, "sites": [["Ba", "4a", 0.1025, 0.1025, 0.1025], ["Rh", "4a", 0.8362, 0.8362, 0.8362], ["Sb", "4a", 0.4095, 0.4095, 0.4095]], "relaxed_in": "r²SCAN+rVV10", "starting_structure": "a calculated one from the Open Quantum Materials Database"}, "ground_state": {"method": "r²SCAN+rVV10", "program": "dft", "energy_above_hull_meV_per_atom": 18, "magnetic_order": "none"}, "notes_on_the_results": {"notes": ["Among the atoms of Sb, Vzz lies along 4 different directions.", "By Löwdin's projections, Sb's p orbital along the axis of Vzz holds 1.15 electrons, and the two across it 1.16 each on average. These counts move charge from anions to cations, so they compare only between sites with like neighbours, and to about 0.03 electron. In our tests an imbalance of under 0.2 electron followed the gradient poorly.", "At Ba and Rh, a coarser mesh of k-points may change the gradient by up to a quarter, or by 0.04 × 10²¹ V/m² where it is small.", "The remaining notes are on the crystal's structure and ground state.", "The crystal lies 18 meV per atom above another structure of this formula, one built by analogy with a form of BaRhSn, in space group P2_1/c."]}, "run_times": {"this_property": ["r²SCAN+rVV10 single point with electric field gradients (12 atoms, 9×9×9 k-mesh): 18 s on 16 vCPUs (AMD EPYC).", "r²SCAN+rVV10 single point with electric field gradients (12 atoms, 250 k-points): 40 s on 4 vCPUs (AMD EPYC).", "r²SCAN+rVV10 single point (12 atoms, 250 k-points): 50 s on 4 vCPUs (AMD EPYC).", "Together these used 11 vCPU-minutes."]}}